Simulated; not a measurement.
{"molecule": "Ru(O2CH)3", "what": "How tris(formato)ruthenium ionises, takes up an electron and breaks into ions, in the gas", "formula": "C3H3O6Ru", "ligands": {"O2CH": "formato"}, "about": "Each species is calculated as one molecule in vacuum, in its lowest form found. Molecules are chosen to fill series, and some have never been made.", "series": ["The ions of M(O2CH)3, in the gas", "The ions of RuX3, in the gas", "The ions of Ru(O2CH)ₙ, in the gas", "Ions by the loss of O2CH from M(O2CH)3, in the gas", "Ions by the loss of X from RuX3, in the gas", "Ions by the loss of O2CH from Ru(O2CH)ₙ, in the gas"], "method": {"program": "PySCF 2.15.1, with density fitting. Our own code converges most of its orbitals, by direct minimisation, moves the atoms, and does some of its sums in a faster order.", "structures": "Relaxed in ωB97X-D3(BJ) and def2-TZVP (def2-SVP on C and H past 12 atoms), with core potentials beyond Kr, and with diffuse s and p functions for an anion. Differences of its forces gave the harmonic vibrations. Hirshfeld's charges and spins rest on spherical, spin-restricted Hartree–Fock atoms in their ground configurations, with fractional fillings.", "search": "A neutral's shapes, conformers and spins were searched with the learned potential OrbMol-v2, and then with DFT. Each ion was relaxed in its likely spins, first in def2-SVP, from the neutral's structure, from forms that the potential proposed and, with up to 8 atoms, from stretched and bent ones. It's the lowest form that any start reached, even if its bonds changed. Other isomers weren't searched for, and may lie lower.", "energies": "Differences of single points on those structures, with all electrons and scalar relativity (X2C), in x2c-TZVPPall with diffuse s, p and d functions (on H, x2c-TZVPall with a diffuse s). Each electronic state is the lowest found in ωB97X-D3(BJ), and the other methods start from it. Open shells are unrestricted, and so is a singlet where that was found to lower it. The main method is ωB97M-V, whose VV10 term is added after convergence, and B2GP-PLYP is a double hybrid. Each species has the spin that is lowest in ωB97M-V, unless all three other functionals put another lower. PBE0, and r²SCAN more so, tend to spread a hole or an extra electron too widely, which makes such ions too stable. An anion counts only if it holds its electron, in ωB97M-V and at its own structure, since the energy of one that doesn't depends on the basis.", "shared_terms": "Every method's value includes the same spin–orbit shift, from two-component X2C with Boettger's screening, in a split-valence basis, with 30% exact and 70% non-collinear Slater exchange, whose spin part is scaled where a transition metal's spin would otherwise change. In tests that scaling itself lowered a state by up to 0.14 eV (2% of an ionisation energy), and which states had it isn't recorded. The shift can also miss much of a degenerate level's lowering, which matters most in small radicals of heavy metals. Adiabatic values and thresholds are for 0 K, with the same unscaled zero-point energies. Vertical ones have none. An affinity is positive where the anion lies below the neutral.", "neutrals_whose_search_was_refined_in_PBE0-D3(BJ)_in_dft": ["O2CH"]}, "checks_against_measurements": ["On 24 measured vertical ionisation energies of transition metals' compounds (d⁰ and d¹⁰ halides and oxides, metallocenes and two carbonyls), ωB97M-V is off by a mean of 0.22 eV (2.3%), which passes the limit of 5% that was set beforehand, as do its trends. It had no case like this one, so this counts as unchecked.", "On 23 measured adiabatic ionisation energies of transition metals' compounds (small oxides, carbonyls, Cp compounds and three monofluorides), ωB97M-V is off by a mean of 0.22 eV (2.9%), which passes the limit of 5% that was set beforehand, as do its trends. It had no case like this one, so this counts as unchecked.", "On 36 measured adiabatic electron affinities of transition metals' compounds (mostly oxides and carbonyls, with only two halides), ωB97M-V is off by a mean of 0.20 eV (9.8%), which passes the limit of 12% that was set beforehand, as do its trends. It had no case like this one, so this counts as unchecked.", "On 14 measured vertical detachment energies (two thirds of them of metal halides' closed-shell anions), ωB97M-V is off by a mean of 0.13 eV (2.7%), but that is too few to judge. It gave no value for 1 more. Its mean signed error is -2.0%, and its largest is 0.22 eV. Its differences between related molecules are 17% off, and 5 of the 5 that are clearly not zero have the right sign. The other methods' mean errors are PBE0-D3(BJ) 11.1% on 14, r²SCAN-D4 15.0% on 14, B2GP-PLYP-D3(BJ) 5.4% on 14, CCSD(T) 1.2% on 14.", "On 16 measured thresholds of dissociative ionisation (of halomethanes, three hydrides and three carbonyls), ωB97M-V is off by a mean of 0.25 eV (2.1%), which passes the limit of 3% that was set beforehand, as do its trends. It had no case like this one, so this counts as unchecked.", "Vertical affinities and the other thresholds have no check of their own."], "check_of_the_search": "120 of these molecules, of up to 25 atoms, were drawn at random and calculated again from other starts, with twice the search. Of 63 main-group ones, 59 kept their ionisation energies and adiabatic affinity within 0.05 eV (about 0.5% of an ionisation energy), and in 1 a value changed by over 0.2 eV or only one search found the ion. Of 57 with a transition metal, 54 kept their ionisation energies and adiabatic affinity within 0.05 eV (about 0.5% of an ionisation energy), and in none a value changed by over 0.2 eV or only one search found the ion.", "check_in_a_second_code": "Psi4 1.11 repeated ωB97M-V's single points for 56 small molecules drawn at random, from its own first guess and with no search for the electronic state. Of 99 adiabatic ionisation energies and affinities, 88 agree within 0.02 eV (about 0.2% of an ionisation energy, or 1% of an affinity), and 9 differ by over 0.1 eV. In 8 of those Psi4's total energies are the higher, as they would be if it stopped in a higher state. The median difference is 0.3 meV. ", "doubts": ["Some of these results are doubtful; see the notes after them."], "ionisation": {"vertical_ionisation_energy": {"eV": {"ωB97M-V": 9.38, "PBE0-D3(BJ)": 9.02, "r²SCAN-D4": 8.7, "B2GP-PLYP-D3(BJ)": 9.05}, "agreement": "They agree on its sign, and span 0.68 eV (7% of ωB97M-V's).", "of_which_eV": {"spin–orbit": -0.02}}, "adiabatic_ionisation_energy": {"eV": {"ωB97M-V": 9.12, "PBE0-D3(BJ)": 8.81, "r²SCAN-D4": 8.54, "B2GP-PLYP-D3(BJ)": 8.85}, "agreement": "They agree on its sign, and span 0.58 eV (6% of ωB97M-V's).", "of_which_eV": {"zero-point": -0.02, "spin–orbit": 0.01}}, "the_ion's_relaxation_from_the_neutral's_structure_in_ωB97M-V_eV": -0.27, "the_orbital_that_is_emptied_in_ωB97M-V": {"percent_on": {"Ru 4d": 88, "O 2p": 7, "C 2p": 5}, "rms_radius_Å": 1.2, "without_that_electron_it_is_a": "triplet"}}, "attachment": {"vertical_electron_affinity": {"eV": {"ωB97M-V": 2.02, "PBE0-D3(BJ)": 1.82, "r²SCAN-D4": 1.74, "B2GP-PLYP-D3(BJ)": 1.96}, "agreement": "They agree on its sign, and span 0.28 eV (14% of ωB97M-V's).", "of_which_eV": {"spin–orbit": -0.01}}, "adiabatic_electron_affinity": {"eV": {"ωB97M-V": 2.42, "PBE0-D3(BJ)": 2.09, "r²SCAN-D4": 1.97, "B2GP-PLYP-D3(BJ)": 2.25}, "agreement": "They agree on its sign, and span 0.45 eV (19% of ωB97M-V's).", "of_which_eV": {"zero-point": 0.07, "spin–orbit": 0.0}}, "anion's_vertical_detachment_energy": {"eV": {"ωB97M-V": 2.7, "PBE0-D3(BJ)": 2.4, "r²SCAN-D4": 2.21, "B2GP-PLYP-D3(BJ)": 2.56}, "agreement": "They agree on its sign, and span 0.49 eV (18% of ωB97M-V's).", "of_which_eV": {"spin–orbit": -0.01}}, "the_ion's_relaxation_from_the_neutral's_structure_in_ωB97M-V_eV": -0.32, "the_extra_electron's_orbital_in_the_relaxed_anion_in_ωB97M-V": {"percent_on": {"Ru 4d": 90, "O 2p": 7}, "rms_radius_Å": 1.1, "without_that_electron_it_is_a": "doublet"}}, "breaking": {"a_threshold_is": "The least energy that an electron has to bring, for two parts at rest in their lowest forms. An ion can appear later than that, since no barrier or rate of breaking is calculated, and attachment happens only at the molecule's resonances, which aren't calculated either. A negative threshold means that the step gives out energy. To break a bond into neutrals or an ion pair, an electron usually has to excite the molecule first, which can take several eV more than the energy given. Only the breaks that are listed were calculated, and another, such as one within a ligand or the loss of H2 or HX, may need less.", "breaks": [{"parts": [{"species": "Ru(O2CH)2", "name": "bis(formato)ruthenium", "spins": {"Ru(O2CH)2": "triplet", "Ru(O2CH)2⁺": "quartet", "Ru(O2CH)2⁻": "doublet"}, "in_ωB97M-V_eV": {"adiabatic ionisation energy": 8.7, "adiabatic electron affinity": 1.43}}, {"species": "O2CH", "name": "the neutral radical of the formato ligand", "spins": {"O2CH": "doublet", "O2CH⁺": "singlet", "O2CH⁻": "singlet"}, "in_ωB97M-V_eV": {"adiabatic ionisation energy, to O2CH⁺ (rearranged)": 7.45, "adiabatic electron affinity": 3.5}, "notes": ["O2CH⁺ has 1 stretched or broken C–H bond (1.91 Å) and 1 new O–H contact at a bonding distance (0.99 Å).", "In the search's def2-SVP, the lowest form with the neutral's bonds is a triplet 4.2 eV higher, which may not be a minimum."]}], "thresholds": [{"bond dissociation energy at 0 K": "Ru(O2CH)3 → Ru(O2CH)2 + O2CH", "eV": {"ωB97M-V": 3.32, "PBE0-D3(BJ)": 3.14, "r²SCAN-D4": 3.31, "B2GP-PLYP-D3(BJ)": 3.4}, "agreement": "They agree on its sign, and span 0.26 eV (8% of ωB97M-V's).", "of_which_eV": {"zero-point": -0.21, "spin–orbit": -0.01}}, {"dissociative ionisation": "e⁻ + Ru(O2CH)3 → Ru(O2CH)2⁺ + O2CH + 2 e⁻", "eV": {"ωB97M-V": 12.02, "PBE0-D3(BJ)": 11.66, "r²SCAN-D4": 11.71, "B2GP-PLYP-D3(BJ)": 11.98}, "agreement": "They agree on its sign, and span 0.36 eV (3% of ωB97M-V's).", "of_which_eV": {"zero-point": -0.23, "spin–orbit": 0.0}, "dissociation_energy_of_Ru(O2CH)3⁺_into_these_in_ωB97M-V_eV": 2.9}, {"dissociative ionisation": "e⁻ + Ru(O2CH)3 → Ru(O2CH)2 + O2CH⁺ (rearranged) + 2 e⁻", "eV": {"ωB97M-V": 10.76, "PBE0-D3(BJ)": 10.79, "r²SCAN-D4": 11.12, "B2GP-PLYP-D3(BJ)": 10.75}, "agreement": "They agree on its sign, and span 0.37 eV (3% of ωB97M-V's).", "of_which_eV": {"zero-point": -0.11, "spin–orbit": -0.01}, "dissociation_energy_of_Ru(O2CH)3⁺_into_these_in_ωB97M-V_eV": 1.64}, {"dissociative attachment": "e⁻ + Ru(O2CH)3 → Ru(O2CH)2⁻ + O2CH", "eV": {"ωB97M-V": 1.88, "PBE0-D3(BJ)": 1.89, "r²SCAN-D4": 2.03, "B2GP-PLYP-D3(BJ)": 1.94}, "agreement": "They agree on its sign, and span 0.15 eV (8% of ωB97M-V's).", "of_which_eV": {"zero-point": -0.26, "spin–orbit": -0.01}, "dissociation_energy_of_Ru(O2CH)3⁻_into_these_in_ωB97M-V_eV": 4.3}, {"dissociative attachment": "e⁻ + Ru(O2CH)3 → Ru(O2CH)2 + O2CH⁻", "eV": {"ωB97M-V": -0.18, "PBE0-D3(BJ)": -0.2, "r²SCAN-D4": 0.11, "B2GP-PLYP-D3(BJ)": -0.21}, "agreement": "They disagree on its sign, and span 0.32 eV (178% of ωB97M-V's).", "of_which_eV": {"zero-point": -0.15, "spin–orbit": -0.01}, "dissociation_energy_of_Ru(O2CH)3⁻_into_these_in_ωB97M-V_eV": 2.24}, {"ion pair": "e⁻ + Ru(O2CH)3 → Ru(O2CH)2⁺ + O2CH⁻ + e⁻", "eV": {"ωB97M-V": 8.52, "PBE0-D3(BJ)": 8.32, "r²SCAN-D4": 8.5, "B2GP-PLYP-D3(BJ)": 8.36}, "agreement": "They agree on its sign, and span 0.20 eV (2% of ωB97M-V's).", "of_which_eV": {"zero-point": -0.17, "spin–orbit": 0.0}}]}], "notes": ["In ωB97M-V the lowest dissociative ionisation here is e⁻ + Ru(O2CH)3 → Ru(O2CH)2 + O2CH⁺ (rearranged) + 2 e⁻, at 10.76 eV. It's the lowest in the other methods too.", "Of the thresholds given, the lowest whose ion keeps its own bonds is e⁻ + Ru(O2CH)3 → Ru(O2CH)2⁺ + O2CH + 2 e⁻, at 12.02 eV.", "In ωB97M-V the lowest dissociative attachment here is e⁻ + Ru(O2CH)3 → Ru(O2CH)2 + O2CH⁻, at -0.18 eV. It's the lowest in the other methods too."]}, "structures": [{"species": "Ru(O2CH)3", "spin": "doublet", "⟨S²⟩_in_ωB97M-V": 0.75, "spins_relaxed": ["doublet", "quartet", "sextet"], "starts_relaxed": {"by the learned potential": 46, "by DFT": 3}, "in_ωB97X-D3(BJ)": {"parts": [{"part": "Ru", "count": 1, "Hirshfeld_charge_e": 0.64, "Hirshfeld_spin": 0.92}, {"part": "O2CH", "count": 3, "distances_Å": {"Ru–O": [2.069, 2.069]}, "Hirshfeld_charge_e": -0.21, "Hirshfeld_spin": 0.03}], "angles_degrees": {"O–Ru–O": [63, 85, 106, 167]}, "zero_point_energy_eV": 2.029, "atoms_Å": "Ru 0.000 0.000 0.000; O -1.970 -0.126 0.617; C -1.580 -0.449 1.777; O -0.331 -0.529 1.972; H -2.301 -0.653 2.588; O -0.427 -1.679 -1.131; C -0.328 -0.985 -2.186; O -0.050 0.243 -2.054; H -0.480 -1.434 -3.183; O 2.036 0.321 -0.183; C 1.906 1.435 0.406; O 0.742 1.769 0.775; H 2.775 2.090 0.589"}}, {"species": "Ru(O2CH)3⁺", "spin": "triplet", "⟨S²⟩_in_ωB97M-V": 2.01, "spins_relaxed": ["singlet", "triplet", "quintet"], "electronic_energies_of_other_low_spins_over_this_one_eV": {"singlet": {"ωB97M-V": 0.18, "PBE0-D3(BJ)": 0.33, "r²SCAN-D4": 0.32, "B2GP-PLYP-D3(BJ)": 0.18}}, "starts_relaxed": {"by the learned potential": 60, "by DFT": 6}, "in_ωB97X-D3(BJ)": {"parts": [{"part": "Ru", "count": 1, "Hirshfeld_charge_e": 0.89, "Hirshfeld_spin": 1.62}, {"part": "O2CH", "count": 1, "distances_Å": {"Ru–O": [2.001, 2.002]}, "Hirshfeld_charge_e": 0.04, "Hirshfeld_spin": 0.11}, {"part": "O2CH", "count": 2, "distances_Å": {"Ru–O": [1.966, 2.056]}, "Hirshfeld_charge_e": 0.04, "Hirshfeld_spin": 0.13}], "angles_degrees": {"O–Ru–O": [64, 65, 85, 93, 94, 98, 105, 106, 158, 167]}, "zero_point_energy_eV": 2.013, "atoms_Å": "Ru 0.000 0.000 0.000; O 0.155 -1.030 1.709; C -1.118 -1.021 1.831; O -1.742 -0.421 0.890; H -1.637 -1.493 2.681; O -0.250 -1.349 -1.408; C -0.509 -0.442 -2.295; O -0.484 0.737 -1.857; H -0.728 -0.704 -3.342; O 0.610 1.681 0.818; C 1.766 1.595 0.240; O 1.914 0.575 -0.481; H 2.541 2.365 0.381"}}, {"species": "Ru(O2CH)3⁻", "spin": "singlet", "spins_relaxed": ["singlet", "triplet", "quintet"], "electronic_energies_of_other_low_spins_over_this_one_eV": {"triplet": {"ωB97M-V": 0.39, "PBE0-D3(BJ)": 0.12, "r²SCAN-D4": 0.21, "B2GP-PLYP-D3(BJ)": 0.18}}, "starts_relaxed": {"by the learned potential": 84, "by DFT": 7}, "in_ωB97X-D3(BJ)": {"parts": [{"part": "Ru", "count": 1, "Hirshfeld_charge_e": 0.38}, {"part": "O2CH", "count": 3, "distances_Å": {"Ru–O": [2.164, 2.165]}, "Hirshfeld_charge_e": -0.46}], "angles_degrees": {"O–Ru–O": [61, 88, 106, 164]}, "zero_point_energy_eV": 1.963, "atoms_Å": "Ru 0.000 0.000 0.000; O 1.597 0.729 1.266; C 1.147 1.897 1.123; O 0.125 2.120 0.420; H 1.660 2.747 1.628; O -1.774 -0.064 1.239; C -2.464 -0.255 0.201; O -1.925 -0.322 -0.936; H -3.568 -0.369 0.291; O 0.488 -2.056 -0.470; C 1.316 -1.640 -1.325; O 1.488 -0.407 -1.518; H 1.905 -2.375 -1.919"}}], "notes_on_the_results": {"doubts": ["ωB97M-V lies 0.33 eV outside the other functionals' range for the vertical ionisation energy, so the main value is unsure. In smaller compounds of transition metals where it did so, CCSD(T) usually lay towards the others.", "The methods disagree on the spin of Ru(O2CH)2⁻: the quartet is lower in PBE0-D3(BJ) and B2GP-PLYP-D3(BJ), by up to 0.06 eV. The relaxed Ru(O2CH)2⁻ is taken as the doublet in every method."]}, "run_times": ["search over shapes, conformers and spins, with the learned potential OrbMol-v2, 2 runs (9 to 13 atoms): 62 to 68 s each on 4 vCPUs (AMD EPYC).", "ωB97X-D3(BJ) relaxations of a neutral species, with its vibrations, and its single points in four functionals and with spin–orbit coupling, and its ions at that structure, its Hartree–Fock orbitals and its dipole in small fields, in PySCF, 2 runs (9 to 13 atoms): 1,195 to 2,776 s each on 8 vCPUs (AMD EPYC).", "search over the ions' shapes, conformers and spins, with the learned potential OrbMol-v2, 3 runs (4 to 13 atoms): 30 to 160 s each on 4 vCPUs (AMD EPYC).", "ωB97X-D3(BJ) relaxations of a cation, with its vibrations, and its single points in four functionals and with spin–orbit coupling, in PySCF, 2 runs (9 to 13 atoms): 1,192 to 2,843 s each on 8 vCPUs (AMD EPYC).", "ωB97X-D3(BJ) relaxations of an anion, with its vibrations, and its single points in four functionals and with spin–orbit coupling, in PySCF, 2 runs (9 to 13 atoms): 2,257 to 2,902 s each on 8 vCPUs (AMD EPYC).", "ωB97X-D3(BJ) relaxations of a neutral species, with its vibrations, and its single points in four functionals and with spin–orbit coupling, and its ions at that structure, its Hartree–Fock orbitals and its dipole in small fields, in PySCF (4 atoms): 156 s on 4 vCPUs (AMD EPYC).", "ωB97X-D3(BJ) relaxations of a cation, with its vibrations, and its single points in four functionals and with spin–orbit coupling, in PySCF (4 atoms): 100 s on 4 vCPUs (AMD EPYC).", "ωB97X-D3(BJ) relaxations of an anion, with its vibrations, and its single points in four functionals and with spin–orbit coupling, in PySCF (4 atoms): 104 s on 4 vCPUs (AMD EPYC)."]}